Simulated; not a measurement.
{"formula": "Nb3Sn", "space_group": "Pm-3n", "property": "relaxed structure and ground state", "method": {"name": "revPBE+D3", "program": "dft", "in_general": "The crystal is relaxed with density functional theory in a plane-wave PAW code, using revPBE+D3, with spin. That is revPBE, a GGA functional, with the D3(BJ) correction for dispersion forces. DFT starts from a learned potential's guess (PET-MAD or PET-OMat) where that lies near the starting structure, and from the starting structure too where the guess goes far. A few collinear magnetic orders are tried wherever a moment survives, and the relaxation keeps the starting symmetry unless such an order lowers it. All this is at 0 K, for perfectly ordered crystals, without zero-point energy, spin–orbit coupling or a Hubbard U."}, "values": {"volume_Å3_per_atom": 17.79, "density_g_per_cm3": 9.27, "formation_energy_eV_per_atom": -0.221, "band_gap_eV": 0.0, "magnetic_order": "none"}, "structure": {"cell": {"a": 5.221}, "sites": [["Nb", "6c", 0.25, 0, 0.5], ["Sn", "2a", 0, 0, 0]], "relaxed_in": "revPBE+D3", "starting_structure": "a measured one from the Crystallography Open Database", "before_relaxation": {"space_group": "Pm-3n", "cell": {"a": 5.289}, "sites": [["Nb", "6c", 0.25, 0, 0.5], ["Sn", "2a", 0, 0, 0]]}}, "measured": ["Measured at an unlisted temperature: a = 5.289 Å (Transactions of the Metallurgical Society of AIME 230, 1494, 1964; COD 1523423). The relaxed volume is 3.8% smaller."], "notes_on_the_results": {"notes": ["Relaxed Nb₃Sn: space group Pm-3n, 8 atoms in the primitive cell, 17.79 Å³ per atom, 9.27 g/cm³", "Neighbours: Nb has 10 Nb (2 at 2.61 and 8 at 3.20 Å) and 4 Sn at 2.92 Å. Sn has 12 Nb at 2.92 Å [icosahedron].", "Formation energy: −0.221 eV per atom, from bcc Nb (space group Im-3m) and white Sn (space group I4_1/amd; revPBE+D3 puts this form 96 meV per atom lower than grey Sn).", "Magnetism: no moments. No lower state came from starting with parallel or opposed spins.", "Band gap (revPBE+D3): none, so it is a metal. The density of states at the Fermi level, averaged over about 0.1 eV, is 1.81 per eV per atom."]}, "run_times": {"this_calculation": ["The learned potential PET-MAD, first guess at the structure, which DFT may not use (8 atoms): 15 s on 4 vCPUs (AMD EPYC).", "revPBE+D3 single point, 11 runs: from 2 s (8 atoms, 256 k-points, light settings) to 45 s (16 atoms, 128 k-points, spin-polarised, light settings) on 4 vCPUs, summing to 2.5 min.", "revPBE+D3 relaxation (8 atoms, 256 k-points, 6 steps): 10 s on 4 vCPUs (AMD EPYC).", "revPBE+D3 single point with band energies, 2 runs (8 atoms, 500 k-points, bands at 78 k-points): 6 s each on 4 vCPUs (AMD EPYC).", "s-dftd3, D3 dispersion energies at several volumes (8 atoms): 1 s on 4 vCPUs (Intel Xeon).", "Together these used 12 vCPU-minutes."]}}